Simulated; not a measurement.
{"formula": "Mg6Ga5Al", "space_group": "Immm", "property": "optical response and colour of a metal", "method": {"name": "r²SCAN", "program": "dft", "known_error": "In our tests on 21 metals, its reflectance near 633 nm missed the measured one by 4 percentage points in the median, but by 19 to 28 in copper, TiN and AuAl₂, and in an earlier test by 38 in VN."}, "notes": ["The spectrum is that of independent particles, without local fields or spin–orbit coupling. The free electrons' damping isn't calculated, but taken as 0.1 eV. The transitions between bands are smeared by 0.1 eV, and their lifetimes, which would smooth peaks and dips, are left out.", "A reflectance is a flat surface's at normal incidence, and the colour is that of its mirror reflection in daylight. They and ε are means over polarisations. The film is free-standing and has that mean ε, and the sunlight is AM1.5G. The sphere is far smaller than the wavelength, and a value for a range is a mean over photon energy. The dip is the lowest clear local minimum from 390 to 750 nm, and its place is only rough.", "The lowest plasmon is taken as the first energy at which ε₁ rises through zero with an ε₂ under 2, or under 5 if that zero is sharp. The strongest peak of energy loss can lie far higher. Over 8 eV ε₁ often grazes zero, so the plasmon can be many eV wide, and another zero could have counted. Its energy hasn't been tested against measurement."], "structure": {"cell": {"a": 4.23, "b": 8.174, "c": 12.817}, "sites": [["Mg", "4g", 0, 0.2365, 0], ["Mg", "8l", 0, 0.2571, 0.3324], ["Ga", "2b", 0, 0.5, 0.5], ["Ga", "4i", 0, 0, 0.1741], ["Ga", "4j", 0.5, 0, 0.3457], ["Al", "2c", 0.5, 0.5, 0]], "relaxed_in": "r²SCAN", "starting_structure": "a calculated one from the Alexandria database"}, "values": {"unscreened_plasma_energy_of_free_electrons_eV": 8.36, "least_unscreened_plasma_energy_over_polarisations_eV": 7.58, "polarisation_of_plasmon_and_onset": "along c", "lowest_plasmon_eV": 13.24, "interband_onset_eV": null, "reflectance_percent": {"450 nm": 78, "550 nm": 71, "633 nm": 74, "650 nm": 75}, "permittivity_at_633_nm": {"ε1": -14, "ε2": 21}, "dip_in_reflectance": {"wavelength_nm": 570, "reflectance_percent": 70}, "interband_ε2": {"0.5 eV": 117, "0.75 eV": 31, "1 eV": 25, "1.25 eV": 39, "1.5 eV": 18, "2 eV": 21, "3 eV": 13, "5 eV": 1.9}, "plasmonic_quality_−ε1/ε2_at_633_nm": 0.7, "colour_CIELAB": {"L*": 88, "a*": 2, "b*": -4, "C*": 4}, "sunlight_absorbed_by_an_opaque_piece_percent": 18, "daylight_through_a_10_nm_film_percent": 15, "width_of_hyperbolic_range_eV": 0.0, "absorption_of_a_small_sphere_in_water_um2_per_um3": {"400 to 700 nm": 7.7, "700 to 1350 nm": 2.4}, "mean_interband_ε2_from_800_to_2500_nm": 37}, "ground_state": {"method": "r²SCAN", "program": "dft", "energy_above_hull_meV_per_atom": 50, "magnetic_order": "none"}, "notes_on_the_results": {"notes": ["The free electrons' plasma energy is 8.36 eV (8.6 along a, 7.6 along b and 8.9 along c). The plasmon is given for light polarised along c, where the crystal conducts best. With the transitions between bands, the lowest plasmon lies at 13.24 eV, where that polarisation's ε₁ rises through zero and ε₂, with the free electrons' part, is 0.07.", "Up to 8 eV, the mean ε₂ of the transitions between bands has local peaks of 41 at 1.2 eV and 25 at 2.2 eV. For light polarised along c, the ε₂ of the transitions between bands is already over 1 at 0.3 eV, the lowest energy that is looked at, so no onset is given. A clear window, in which it stays under 1 just above the plasmon, is looked for only where the plasmon lies under 5 eV.", "At 633 nm, by axis, ε is −21 + 14i along a, 1.7 + 34i along b and −24 + 14i along c. Depending on the polarisation, it reflects 80% along a, 61% along b and 82% along c, a contrast of 21 points.", "Between 0.5 and 5 eV, a small sphere of it in water absorbs with its most prominent peak at 1.68 eV, where its cross-section for each volume is 7.2 μm² per μm³ and ε is −4.1 + 10i for the polarisation that absorbs most. By 5 eV that cross-section has risen further, to 62. The sphere's plasmon needs ε₁ near −3.5 and a small ε₂.", "From 1.73 eV to 1.97 eV, ε₁ is negative for one polarisation and positive for another. But to count as hyperbolic it has to be larger in size than ε₂ in both, and no such range is 0.05 eV wide. Within that stretch it comes nearest at 1.84 eV, where ε is −29 + 14i along a, 6.2 + 22i along b and −31 + 14i along c."]}, "run_times": {"this_property": ["r²SCAN single point with independent-particle optics (12 atoms, 300 k-points, 150-point k-mesh for the optics, 132 bands, k·p interpolation between the k-points): 3.2 min on 4 vCPUs (AMD EPYC)."]}}